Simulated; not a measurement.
{"formula": "Ba2Ru3O9", "space_group": "I23", "property": "Mössbauer parameters", "of": {"nucleus": "99Ru"}, "method": {"name": "r²SCAN", "program": "dft", "known_error": "In our tests its isomer shifts missed 11 measured ones by 0.06 mm/s on average, of a range of 1.9."}, "notes": ["The parameters are for atoms at rest. Velocities are for the γ ray of 89.4 keV. The coupling is eQVzz, for the excited level's tabulated quadrupole moment Q of +231 mb (Stone, IAEA, INDC(NDS)-0833, 2021).", "The hyperfine field rests on the calculated magnetic order, leaves out its orbital and dipolar parts, which can be as large, and isn't given as a value. In our tests on two oxides, with parallel spins, it was 0.9 and 2.9 times the measured one.", "The isomer shift is against Ru metal, from the density at the nucleus by a straight line that is fitted to the measured shifts of 11 sites. Four of those are complex ions, which we calculated in salts of our own choice. We haven't compared this nucleus's calculated couplings with measured ones.", "The gradients are those of the magnetic state, whose order, uneven filling of the orbitals or slight distortion can give a site a gradient or an asymmetry that the structure's symmetry forbids.", "The gradient at Ru depends on how its open d shell is filled, which spin–orbit coupling, left out here, can change. In our tests on four salts of Fe with nearly degenerate d orbitals, the splittings were mostly 1.6 to 3 times too large.", "The remaining notes are on the crystal's structure and ground state.", "Without a U, r²SCAN can turn an insulating oxide or halide with moments into a metal.", "r²SCAN can give a metal moments that are too large, or that the real one lacks, and can choose the wrong order."], "caution": "The crystal's structure or ground state is in some doubt; see the notes after the results.", "structure": {"cell": {"a": 9.404}, "sites": [["Ba", "8c", 0.1881, 0.1881, 0.1881], ["Ru", "12e", 0.3495, 0.5, 0], ["O", "12d", 0.3515, 0, 0], ["O", "24f", 0.0156, 0.3507, 0.7066]], "relaxed_in": "r²SCAN", "starting_structure": "a guess, made by putting other elements into another crystal's structure, and relaxing or resizing it with learned potentials"}, "values": {"sites": {"Ru": {"isomer_shift_mm_per_s": -0.04, "quadrupole_coupling_mm_per_s": 0.29, "Vzz_1e21_V_per_m2": 3.8, "asymmetry": 0.48, "Vzz_axis": "along ⟨100⟩ (towards a neighbouring O)", "contact_hyperfine_field_T": null}}}, "ground_state": {"method": "r²SCAN", "program": "dft", "energy_above_hull_meV_per_atom": 0, "magnetic_order": "antiferromagnetic"}, "notes_on_the_results": {"notes": ["At Ru the calculation gives a contact hyperfine field of size 39.9 T.", "By Löwdin's projections, Ru's d orbitals hold 6.07 electrons, and dxy + dx²−y² − (dxz + dyz)/2 − dz² is +0.14, with z along the axis of Vzz. These counts move charge from anions to cations, so they compare only between sites with like neighbours, and to about 0.03 electron. A positive imbalance makes Vzz more positive, but uneven p orbitals, which aren't counted, often outweigh it.", "The remaining notes are on the crystal's structure and ground state.", "The ground state leaves out spin–orbit coupling, which is strong on Ru, and can change or remove the moments, and with them the order and any gap."]}, "run_times": {"this_property": ["r²SCAN single point with electric field gradients, 2 runs (56 atoms, spin-polarised): 1.9 min (5×5×5 k-mesh) and 2.4 min (128 k-points) on 16 vCPUs (AMD EPYC).", "r²SCAN single point (56 atoms, 108 k-points, spin-polarised): 2.6 min on 16 vCPUs (AMD EPYC).", "Together these used 1.9 vCPU-hours."]}}